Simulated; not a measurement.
{"formula": "Ta2C", "space_group": "Pnnm", "property": "plasma frequency and Fermi velocity", "method": {"name": "r²SCAN", "program": "The DFT code and BoltzTraP2 26.3.1", "known_error": "In our tests on 28 metals, its plasma frequencies missed the measured ones by 13% in the median and were mostly too high, most of all in the magnets Fe and FeSn, at 1.7 and 2.6 times the measured."}, "notes": ["BoltzTraP2 interpolated the bands from 1001 irreducible k-points. The sums over the Fermi surface are at 300 K, without spin–orbit coupling. The plasma frequency is Drude's, unscreened. All electrons are taken to have one mean free path λ, which isn't calculated. Correlations that make electrons heavier are left out."], "values": {"plasma_frequency_eV": 3.35, "rms_fermi_velocity_1e5_m_per_s": 5.14, "resistivity_times_mean_free_path_1e-16_ohm_m2": 23.9, "lowest_plasma_frequency_eV": 3.16, "highest_plasma_frequency_eV": 3.47, "resistivity_times_mean_free_path_along_best_axis_1e-16_ohm_m2": 22.1, "resistivity_times_mean_free_path_along_worst_axis_1e-16_ohm_m2": 26.5}, "structure": {"cell": {"a": 4.902, "b": 5.511, "c": 3.06}, "sites": [["Ta", "4g", 0.2419, 0.3449, 0], ["C", "2a", 0, 0, 0]], "relaxed_in": "r²SCAN", "starting_structure": "a calculated one from the Alexandria database"}, "ground_state": {"method": "r²SCAN", "program": "dft", "energy_above_hull_meV_per_atom": 44, "magnetic_order": "none"}, "notes_on_the_results": {"notes": ["The plasma frequency is 3.47 eV along a, 3.42 along b and 3.16 along c, with a root mean square of 3.35.", "The resistivity times λ is 22.1 × 10⁻¹⁶ Ω m² along b, 23.7 along a and 26.5 along c, with a harmonic mean of 23.9.", "The remaining notes are on the crystal's structure and ground state.", "The crystal lies 44 meV per atom above another structure of this formula, a measured one (COD 8101059) in space group P-3m1."]}, "run_times": {"this_property": ["r²SCAN single point with band energies, 3 runs (6 atoms, 540 k-points): from 9 s (bands at 156 k-points) to 16 s (bands at 320 k-points) on 4 vCPUs (AMD EPYC), summing to 35 s.", "r²SCAN single point with band energies, 2 runs (6 atoms, 540 k-points): 7 s (bands at 415 k-points) and 11 s (bands at 1,001 k-points) on 16 vCPUs (AMD EPYC).", "BoltzTraP2, band interpolation and Boltzmann transport, 3 runs (6 atoms, 5 bands): from 6 s (415 irreducible k-points) to 10 s (1,001 irreducible k-points) on 4 vCPUs (AMD EPYC), summing to 24 s.", "Together these used 8.7 vCPU-minutes."]}}